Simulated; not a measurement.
{"film": "NiAl", "face": "NiAl(110)", "precursor": "Ni(CH2CHCH2)Cp", "co_reactants": ["AlH(CH3)2"], "abbreviations": {"CpH": "cyclopentadiene, C5H6", "Cp": "cyclopentadienyl, C5H5"}, "about": "A calculated cycle of thermal atomic layer deposition (ALD), in growth on one face of the film itself, so it says nothing of nucleation on another material. Its values are calculated, and use a measurement only where they say so. The precursor and the process may never have been tried, and volatility wasn't calculated. * marks an adsorbed species, (g) a gas and (s) a solid. Formulas show which atoms are joined, and no multiple bonds.", "caveat": "In rev-vdW-DF2's tests of this slab with Cl, CO and an adatom, a finer k-mesh than the energies' moved an energy of adsorption by up to 0.02 eV (1.2%), a wider cell (where the site was the same) by 0.01 eV (1.1%), and more held layers by 0.04 eV (2.9%), where the percentages are of those energies' mean size.", "series": ["Thermal ALD on NiAl(110) with AlH(CH3)2, in which the metal's precursor changes", "Thermal ALD on NiAl(110) from Ni(CH2CHCH2)Cp, in which the co-reactant changes", "Thermal ALD from Ni(CH2CHCH2)Cp and AlH(CH3)2, in which the film or its face changes"], "conditions": "Ni(CH2CHCH2)Cp at 10 Pa for 2 s, then AlH(CH3)2 at 100 Pa for 10 s, each followed by 5 s in vacuum. Single AlH(CH3)2 units are in equilibrium with larger molecules, which are taken to land as such units with no barrier.", "method": {"slab": "The slab was cut from the crystal at rev-vdW-DF2's lattice (a = 2.881 Å), and is 6.2 Å thick, with its lowest 50% of atoms held and Al and Ni outermost. In rev-vdW-DF2 it had the lowest surface energy of 8 endings of 5 low-index faces that aren't polar, each in its smallest cell, at chemical potentials midway between those of the film's equilibria with its two neighbouring solids.", "dft": "Plane-wave PAW DFT in our DFT code. Each adsorbed fragment and each step was calculated alone on a slab about 11 to 14 Å wide. Learned potentials proposed poses and paths, and rev-vdW-DF2 gave the structures and the adsorbates' harmonic vibrations. r²SCAN+rVV10, optB88-vdW and RPBE are single points on those. optB88-vdW is close kin to rev-vdW-DF2, so their agreement shows little. RPBE has no dispersion, and can leave a molecule unbound on those structures, which acts as a false barrier to its landing, so its kinetics means little for bulky precursors.", "network": "The steps were listed by rule: the loss of each ligand, the scissions of small fragments, chosen transfers of H and of ligands, and the ways to volatile products. A step outside that list may be faster. A metal complex or silane that any of our cycles doses is taken only in the pose in which it lands, even where a step makes it on the face. Some have a form that is lower by 0.2 to about 2 eV, so such a step can be far too slow. A larger ligand breaks down only by the one or two routes that a rough search with the learned potential PET-MAD found easiest, and takes H in one order. That choice matters: for one Ru precursor, adding other cycles' carbon fragments cut the growth 7 to 600 times, and the precursor's own deposition thousands of times. The co-reactant by itself runs on all this cycle's steps, which depend on the precursor's ligands, so its own deposit, and whether growth counts as self-limited, can differ greatly between cycles on one face.", "rates": "Harmonic transition-state theory, on the adsorbates' own modes less a saddle's lowest, with those under 50 cm⁻¹ raised to that, and ideal gases with their full entropy. There's no tunnelling, and equivalent paths count once. Diffusion and a molecule's landing in its adsorbed state are assumed to have no barrier. An atom joins or leaves a solid, with no barrier, as a bare adatom. On a flat face a lone one usually lies well above the solid, so the last ligand may leave more easily at a real step or island. A metal atom can also do so with one of the face's O, as at a kink, and in a further run with one halogen. Either can give etching, which may or may not be real. Where DFT's layers of a compound film's own elements, or of Al or Zn, gather into islands, atoms also pass straight between those and the solids, which can speed etching as well as growth, though a step's values are a lone adatom's. Other atoms first have to leave theirs.", "simulation": "Our own mean-field rate equations, with 15 sites a nm² and nothing fitted to measurements, ran from the clean face for up to 100 cycles. Residues can go on building up for thousands, so even a growth that isn't marked as still changing may later fall, or stop. By-products never return, one with a metal, Si or B but no C or H leaves no faster than its vapour pressure in that functional allows (where it isn't also a reactant, and the calculated solids and 100 Pa of O2 can make it up; RPBE's is often many powers of ten above the others', and can give false etching), and the face keeps its structure. In a cycle, residues stay on top and block the face, and a solid that their chemical potentials favour is only noted. The precursor was also run by itself, on the steps that all its cycles on this face share, and once more with its metal's carbides, nitrides, oxides and phosphides free to grow and one atomic layer of the film within reach. Any carbon of its own can also become graphite, with no barrier, in a third such run, and in no other. In those three its own O, and its N except on a nitride, are crowded as its other fragments are. No other solid has a surface of its own, so the model can miss the growth of an oxide that ends a real window. The cycles ended sooner only where they repeated exactly, or were very slow to integrate. Any others are marked as still changing if their deposit varied by over 5% plus 0.005 atoms a nm² in the last 30, unless they swing. A swing's mean can depend on the time steps. The metal and each calculated compound of the film's two elements can grow, with no barrier to nucleation or to mixing, though a bare metal atom reaches a compound only through its pure solid, and one atomic layer of the earlier film can react in each cycle, or in the whole of a reactant's run by itself. Many windows rest on that depth. Bare foreign adatoms that are under 1e-20 a site name no solid, unless the face also holds islands of them, or bare carbon chains.", "crowding": "A fragment's binding weakens as in DFT's layers of it, or of one with the same two or more atoms other than H, and steeply beyond the densest, which a small cell can make too sharp for a large ligand. Any other, and NH3, is raised by the layer's spreading pressure times its van der Waals footprint, and if it's volatile by at most its binding. Any attraction in DFT's layers is left out, unless single atoms gather into islands. A gas with a calculated vapour pressure counts as volatile above 1e-4 Pa, a sharp switch that can itself start or stop the growth. Only this cycle's own layers lend their curves, so another cycle on this face may crowd the same fragment differently. A molecule that may lie on top of the layer takes almost no room, so one that evaporates slowly can pile up past a layer. A metal complex's saddle is raised as its reactants are, and any other by the mean of its two sides. There are no hydrogen bonds between unlike species, so NH3 and H2O are hindered too much. In 5678 of our rev-vdW-DF2 calculations of a fragment or a saddle in a layer of another, made after this rule was chosen, the mean rise was 0.52 eV, and 0.80 eV by this rule, whose mean error was 0.50 eV (77% of the rises' mean size). 40% of those layers were of O, CO, Cl or F, and 75% on pure metals. A full layer can jam, since a step's products need their whole size in it, which can give a false lack of growth. Growth can be very sensitive to those sizes: making one residue 7% smaller cut one cycle's a hundredfold, and giving fragments that differ only in H their own sizes, in place of one, moved some onsets by over 200 K, in several functionals alike. The model also assumes that H crowds only H, that bare metal atoms crowd only each other, that a co-reactant's own O, N, halogen, Si, B, Al or Zn species crowd only each other (but for O beside a halide or oxide precursor), and that all the rest crowd each other. In DFT's layers those groups do crowd each other. The assumption stands in for a real layer's defects and for reactions on top of it, so the groups' amounts can add up to more than a real face holds. One further run has a single group. Where a layer was calculated in two cells, and its lone fragment binds more strongly in the wider one than in the narrower, that gain is left out, as is any smaller repulsion."}, "checks_against_measurements": ["This model missed our pass mark against published processes (70% of each outcome right, and temperatures within 50 K, better than guessing their median and 75% in order). So did an earlier version, whose cases guided its changes. It ran at its own doses, on flat faces, and is fitted to no case, but wasn't built blind to any. Growth counted, self-limited or not, at any temperature that the paper tried, unless one foreign solid stayed favoured. The figures are rev-vdW-DF2's. Its new cases are too few for a pass. Of 6 processes that grew the metal, it grew it in 3, but all of those are just old cases with one more dose. In 6 that grew an oxide or a nitride, it grew no metal, but nothing else either. For 7 precursors, its temperatures of decomposition were a mean 219 K from the published ones (42% of the absolute temperature; +162 K with its sign), or 120 K (23%; +40 K) if their carbon can become graphite, against 85 K for guessing their median. Many of the published ones are only upper bounds, and one is disputed. On the old cases, which are no test of the changes, it grew the metal in 19 of the 24 that did (RPBE in 4, and rev-vdW-DF2 in 2 if every adsorbate crowds every other), and wrongly in 3 of the 11 that didn't. It was off by 78 K (16%; +58 K) in 18 lowest reported temperatures of growth, against 47 K for guessing, and by 267 K (50%; +255 K) in 8 of decomposition, or 126 K (24%; +37 K) with graphite, against 86 K. Temperatures outside 50 to 650 °C count as those ends, and without graphite 9 of the 15 precursors didn't decompose below 650 °C. Most of the processes that grew the metal burn the ligands of Ru, Rh or Ir, and none confirms the model's growth from a chloride, or of a silicide or an aluminide.", "Against the tabulated enthalpies of 26 whole reactions of 12 precursors (halides, carbonyls and RuO₄), for each molecule of precursor, the mean absolute error was 1.57 eV (47% of the mean size) in rev-vdW-DF2, 1.59 (47%) in r²SCAN+rVV10, 1.94 (57%) in optB88-vdW and 1.76 (52%) in RPBE. Every one was too far uphill in every method, so the methods' spread doesn't show this error. VASP repeated three of them in all but RPBE, and was a further 0.05 to 0.36 eV uphill (2% to 13% of the error). In rev-vdW-DF2, 93 differences between them of over 0.3 eV (5.1 on average) were 15% off, and 95% had the right sign. So rev-vdW-DF2 missed our pass mark (0.5 eV and 15%). For 3 that burn two precursors' ligands, the mean absolute error was 5.53 eV (8.9% of the mean size) in rev-vdW-DF2, 4.46 (7.1%) in r²SCAN+rVV10, 5.67 (9.1%) in optB88-vdW and 4.88 (7.8%) in RPBE. So rev-vdW-DF2 missed our pass mark (the same).", "Against 15 barriers of small molecules on Ru, Rh, Ir and NiAl, derived from measurements (three are those of functionals that match molecular beams, one of them RPBE), the mean absolute error was 0.41 eV (46% of the mean size) in rev-vdW-DF2, 0.50 (55%) in r²SCAN+rVV10, 0.35 (39%) in optB88-vdW and 0.16 (18%) in RPBE. On average rev-vdW-DF2 put the 7 from the gas 0.56 eV (77%) too low, the 5 splittings on the surface 0.29 eV (31%) too low and the 3 recombinations 0.28 eV (22%) too high. In rev-vdW-DF2, 29 differences between them of over 0.2 eV (0.87 on average) were 58% off, and 86% had the right sign. So rev-vdW-DF2 missed our pass mark (0.2 eV and 25%, with differences under 50% off and 85% right in sign). RPBE met it. Trends between faces are barely tested. No measured case had a halogen, a precursor or a large ligand, or was on Mo or a silicide.", "Against 9 binding energies of H, O and small molecules on Ru, Rh and Ir, derived from measurements, the mean absolute error was 0.33 eV (29% of the mean size) in rev-vdW-DF2, 0.49 (43%) in r²SCAN+rVV10, 0.33 (29%) in optB88-vdW and 0.29 (25%) in RPBE. In rev-vdW-DF2, all of them were too strong. RPBE's error is mostly that of NH₃ and two alkanes, which it binds too weakly or not at all. In rev-vdW-DF2, 7 differences between them of over 0.2 eV (0.61 on average) were 25% off, and 100% had the right sign. So rev-vdW-DF2 missed our pass mark (0.2 eV and 25%, with differences under 50% off and 85% right in sign). Trends between faces are barely tested. No measured case had a halogen, a precursor or a large ligand, or was on Mo or a compound."], "this_network": {"fragments": 76, "steps": {"with a saddle": 101, "with no saddle on their lowest proposed path": 6, "with an estimated top": 2}, "layers": 12}, "how_steps_are_given": "Each functional's list is the reaction energy and the barrier (electronic, in eV), and log10 of the rate constant per second at 200, 300 and 400 °C. All are for the bare face, and count from reactants that lie apart, so crowding changes them. A rate is the constant times each reactant's coverage, and a landing's is for one site at its dose's pressure. The bonds and the prefactor are rev-vdW-DF2's, and the prefactor goes with the electronic barrier at 300 °C. The lists of fastest steps rank only scissions, chosen transfers and desorption, and not additions or most other reverse steps, which may be faster.", "cycle": {"simulation": "rev-vdW-DF2's at 400 °C", "outcome": "the cycles deposit an excess of the co-reactant's metal, with solid C favoured; the co-reactant by itself, from the clean face, goes on depositing its own metal", "route": "A closed route for one unit of film, which doesn't run at any useful rate. It's pieced together from the commonest steps in any of that simulation's cycles, with a preference for taking up a co-reactant and for ordinary by-products. It builds more of a large ligand than it takes up, by running that ligand's breakdown backwards. That is unlikely to be real, as the listed steps can make few other large molecules.", "net": {"reaction": "Ni(CH2CHCH2)Cp(g) + 1.089 AlH(CH3)2(g) → NiAl(s) + 0.08929 AlCp(g) + 1.946 CpH(g) + 11/4 H2(g)", "electronic energy, and free energy at 200, 300 and 400 °C with each gas at 1 bar, in eV": {"rev-vdW-DF2": [-0.8, -2.35, -2.6, -2.85], "r²SCAN+rVV10": [-0.52, -2.08, -2.33, -2.58], "optB88-vdW": [-0.65, -2.21, -2.46, -2.71], "RPBE": [-0.58, -2.14, -2.39, -2.64]}, "agreement": "The functionals agree on the sign at 300 °C, where they differ by up to 0.27 eV, or 11% of its mean size.", "by_other_methods": {"about": "Enthalpy at 298 K, partly from measurement. The gases and the solid's free atoms are in each method, in Gaussians, with rev-vdW-DF2's vibrations. The atoms condense by their elements' measured enthalpies of sublimation (CRC Handbook, 2000), and a compound forms from its elements in rev-vdW-DF2. It has no spin–orbit coupling, whose lowering of a heavy atom would put deposition further downhill. No rate or simulation uses it. Against the tabulated enthalpies of 12 reductions of gaseous halides and oxides by H₂, the mean absolute error was 0.46 eV (20% of the mean size) in ωB97M-V, 0.55 (23%) in ωB97M(2) and 0.35 (15%) in CCSD(T). So ωB97M-V missed our pass mark (0.5 eV and 15%). On the 26 reactions by which the slabs' methods were checked, the mean absolute error was 0.72 eV (21% of the mean size) in ωB97M-V, 0.85 (25%) in ωB97M(2) and 0.32 (9.4%) in CCSD(T). On the 3 that burn ligands, the mean absolute error was 1.68 eV (2.7% of the mean size) in ωB97M-V, 1.68 (2.7%) in ωB97M(2) and 0.32 (2.1%) in CCSD(T) (on the 1 that gave a value). No scored case had Rh or Ir. The double hybrid ωB97M(2) can break down on Ni and Co complexes: it gives 4.0 eV for Ni(CO)4 → Ni + 4 CO, over twice CCSD(T)'s 1.9. No scored case had Co.", "enthalpy_at_25_°C_eV": {"CCSD(T)": -0.51, "ωB97M-V": -1.41, "ωB97M(2)": 0.54}}}, "doses": [{"dose": "Ni(CH2CHCH2)Cp", "sum": "Ni(CH2CHCH2)Cp(g) + Al* → NiAl(s) + CCHCHCHC* + 3/4 CCHCHC* + 11/4 H2(g)", "steps": [{"step": "Ni(CH2CHCH2)Cp(g) → Ni(CH2CHCH2)(Cp)*", "rev-vdW-DF2": [-0.6, 0.0, 3.8, 3.8, 3.7], "r²SCAN+rVV10": [-0.67, 0.0, 3.8, 3.8, 3.7], "optB88-vdW": [-0.69, 0.0, 3.8, 3.8, 3.7], "RPBE": [0.18, 0.18, -2.3, -1.8, -1.3]}, {"step": "Ni(CH2CHCH2)(Cp)* → Ni(cyclo[CCHCHCHCH])(CH2CHCH2)* + H*", "rev-vdW-DF2": [-0.82, 0.79, 5.0, 6.2, 7.1], "r²SCAN+rVV10": [-1.05, 0.69, 6.1, 7.1, 7.9], "optB88-vdW": [-0.65, 0.89, 3.9, 5.3, 6.3], "RPBE": [0.15, 1.32, -0.6, 1.6, 3.1], "bonds_at_the_saddle": "C–H 1.47 Å", "log10_prefactor": 13.2}, {"step": "Ni(cyclo[CCHCHCHCH])(CH2CHCH2)* → Ni(CH2CHCH2)* + cyclo[CCHCHCHCH]*", "rev-vdW-DF2": [0.32, 0.72, 6.2, 7.5, 8.4], "r²SCAN+rVV10": [0.38, 0.81, 5.2, 6.7, 7.7], "optB88-vdW": [0.23, 0.62, 7.2, 8.3, 9.1], "RPBE": [0.2, 0.61, 7.3, 8.4, 9.2], "bonds_at_the_saddle": "Ni–C 2.43 Å", "log10_prefactor": 13.8}, {"step": "cyclo[CCHCHCHCH]* → cyclo[CCCHCHCH]* + H*", "rev-vdW-DF2": [0.14, 0.7, 6.8, 8.0, 8.8], "r²SCAN+rVV10": [0.0, 0.71, 6.7, 7.9, 8.7], "optB88-vdW": [0.15, 0.69, 6.9, 8.0, 8.8], "RPBE": [0.01, 0.66, 7.3, 8.3, 9.1], "bonds_at_the_saddle": "C–H 1.69 Å", "log10_prefactor": 14.1}, {"step": "cyclo[CCCHCHCH]* → CCHCHCHC*", "rev-vdW-DF2": [-0.09, 0.7, 6.0, 7.2, 8.1], "r²SCAN+rVV10": [-0.18, 0.76, 5.3, 6.7, 7.6], "optB88-vdW": [-0.06, 0.7, 6.0, 7.3, 8.1], "RPBE": [-0.02, 0.78, 5.2, 6.6, 7.5], "bonds_at_the_saddle": "C–C 2.06 Å", "log10_prefactor": 13.4}, {"step": "Ni(CH2CHCH2)* → Ni(CH2CHCH)* + H*", "rev-vdW-DF2": [0.55, 1.24, 0.4, 2.4, 3.9], "r²SCAN+rVV10": [0.41, 1.19, 1.0, 2.9, 4.3], "optB88-vdW": [0.65, 1.39, -1.2, 1.1, 2.7], "RPBE": [0.95, 1.52, -2.5, 0.0, 1.8], "bonds_at_the_saddle": "C–H 1.62 Å", "log10_prefactor": 13.3}, {"step": "Ni(CH2CHCH)* → Ni* + CH2CHCH*", "rev-vdW-DF2": [0.49, 0.89, 3.6, 5.3, 6.4], "r²SCAN+rVV10": [0.56, 1.04, 2.0, 3.9, 5.3], "optB88-vdW": [0.48, 0.83, 4.2, 5.7, 6.8], "RPBE": [0.56, 0.87, 3.8, 5.4, 6.5], "bonds_at_the_saddle": "Ni–C 2.42 Å", "log10_prefactor": 13.1}, {"step": "CH2CHCH* → CHCHCH* + H*", "rev-vdW-DF2": [0.04, 0.65, 7.4, 8.4, 9.1], "r²SCAN+rVV10": [-0.08, 0.66, 7.2, 8.3, 9.1], "optB88-vdW": [0.07, 0.68, 7.1, 8.2, 9.0], "RPBE": [0.17, 0.71, 6.7, 7.9, 8.7], "bonds_at_the_saddle": "C–H 1.83 Å", "log10_prefactor": 14.1}, {"step": "CHCHCH* → C2H2* + CH*", "rev-vdW-DF2": [0.06, 0.96, 3.2, 4.9, 6.1], "r²SCAN+rVV10": [0.0, 0.92, 3.6, 5.3, 6.4], "optB88-vdW": [0.09, 1.05, 2.2, 4.1, 5.4], "RPBE": [0.0, 0.91, 3.8, 5.4, 6.5], "bonds_at_the_saddle": "C–C 1.90 Å", "log10_prefactor": 13.4}, {"step": "C2H2* → CHC* + H*", "rev-vdW-DF2": [0.48, 1.43, -0.3, 2.1, 3.8], "r²SCAN+rVV10": [0.38, 1.49, -1.0, 1.5, 3.3], "optB88-vdW": [0.51, 1.46, -0.7, 1.8, 3.6], "RPBE": [0.63, 1.56, -1.7, 1.0, 2.9], "bonds_at_the_saddle": "C–H 1.53 Å", "log10_prefactor": 14.7}, {"step": "CH* → C* + H*", "rev-vdW-DF2": [0.27, 1.14, 2.3, 4.2, 5.6], "r²SCAN+rVV10": [0.14, 1.1, 2.8, 4.7, 6.0], "optB88-vdW": [0.32, 1.2, 1.7, 3.8, 5.2], "RPBE": [0.41, 1.28, 0.9, 3.1, 4.6], "bonds_at_the_saddle": "C–H 1.72 Å", "log10_prefactor": 14.3}, {"step": "2 C* → C2*", "times": "1/2", "rev-vdW-DF2": [-0.28, 1.66, -4.2, -1.1, 1.0], "r²SCAN+rVV10": [-0.2, 1.82, -5.9, -2.5, -0.2], "optB88-vdW": [-0.33, 1.68, -4.5, -1.4, 0.8], "RPBE": [-0.38, 1.75, -5.2, -2.0, 0.3], "bonds_at_the_saddle": "C–C 2.00 Å", "log10_prefactor": 13.4}, {"step": "C2* + H* → CHC*", "times": "1/2", "rev-vdW-DF2": [-0.31, 0.98, 2.7, 4.6, 5.8], "r²SCAN+rVV10": [-0.23, 1.06, 1.9, 3.9, 5.2], "optB88-vdW": [-0.3, 1.0, 2.6, 4.4, 5.7], "RPBE": [-0.36, 0.97, 2.9, 4.7, 6.0], "bonds_at_the_saddle": "C–H 1.44 Å", "log10_prefactor": 13.2}, {"step": "2 CHC* → CCHCHC*", "times": "3/4", "rev-vdW-DF2": [-0.38, 1.03, 1.7, 3.6, 5.0], "r²SCAN+rVV10": [-0.14, 1.17, 0.3, 2.4, 4.0], "optB88-vdW": [-0.31, 1.15, 0.4, 2.6, 4.1], "RPBE": [-0.68, 0.85, 3.7, 5.3, 6.4], "bonds_at_the_saddle": "C–C 1.94 Å", "log10_prefactor": 12.7}, {"step": "2 H* → H2*", "times": "11/4", "note": "Its top is the highest of several saddles.", "rev-vdW-DF2": [0.57, 0.78, 5.4, 6.9, 7.9], "r²SCAN+rVV10": [0.86, 0.87, 4.4, 6.1, 7.3], "optB88-vdW": [0.44, 0.78, 5.5, 7.0, 8.0], "RPBE": [0.36, 0.74, 5.8, 7.3, 8.3], "bonds_at_the_saddle": "H–H 1.26 Å", "log10_prefactor": 13.8}, {"step": "H2* → H2(g)", "times": "11/4", "rev-vdW-DF2": [0.04, 0.04, 11.8, 11.7, 11.6], "r²SCAN+rVV10": [0.04, 0.04, 11.8, 11.7, 11.6], "optB88-vdW": [0.05, 0.05, 11.6, 11.6, 11.5], "RPBE": [-0.01, 0.0, 12.3, 12.1, 11.9], "log10_prefactor": 12.0}, {"step": "Ni* → Ni(s)", "reaction_energy_eV": {"rev-vdW-DF2": -0.96, "r²SCAN+rVV10": -1.2, "optB88-vdW": -0.92, "RPBE": -0.87}}, {"step": "Ni(s) + Al* → NiAl(s)", "reaction_energy_eV": {"rev-vdW-DF2": -1.5, "r²SCAN+rVV10": -1.62, "optB88-vdW": -1.43, "RPBE": -1.6}}]}, {"dose": "AlH(CH3)2", "sum": "1.089 AlH(CH3)2(g) + CCHCHCHC* + 3/4 CCHCHC* → 0.08929 AlCp(g) + Al* + 1.946 CpH(g)", "steps": [{"step": "AlH(CH3)2(g) → AlH(CH3)2*", "times": "1.089", "rev-vdW-DF2": [-1.78, 0.0, 3.7, 4.8, 4.9], "r²SCAN+rVV10": [-2.09, 0.0, 2.7, 4.1, 4.8], "optB88-vdW": [-1.72, 0.0, 3.6, 4.7, 4.9], "RPBE": [-1.06, 0.0, 4.6, 5.0, 4.9]}, {"step": "AlH(CH3)2* → Al(CH3)2* + H*", "times": "1.089", "rev-vdW-DF2": [-0.1, 0.06, 12.9, 13.0, 13.1], "r²SCAN+rVV10": [-0.14, 0.05, 13.0, 13.1, 13.1], "optB88-vdW": [-0.07, 0.08, 12.7, 12.8, 12.9], "RPBE": [-0.11, 0.06, 13.0, 13.1, 13.1], "bonds_at_the_saddle": "Al–H 2.54 Å", "log10_prefactor": 13.6}, {"step": "CCHCHCHC* → cyclo[CCCHCHCH]*", "rev-vdW-DF2": [0.09, 0.79, 4.8, 6.2, 7.3], "r²SCAN+rVV10": [0.18, 0.94, 3.2, 4.9, 6.2], "optB88-vdW": [0.06, 0.76, 5.1, 6.5, 7.5], "RPBE": [0.02, 0.79, 4.7, 6.2, 7.2], "bonds_at_the_saddle": "C–C 2.06 Å", "log10_prefactor": 13.2}, {"step": "Al(CH3)2* → Al(CH3)* + CH3*", "times": "1.089", "rev-vdW-DF2": [0.25, 0.42, 7.2, 8.0, 8.5], "r²SCAN+rVV10": [0.08, 0.36, 7.8, 8.5, 8.9], "optB88-vdW": [0.37, 0.45, 6.8, 7.7, 8.2], "RPBE": [0.39, 0.56, 5.7, 6.7, 7.4], "bonds_at_the_saddle": "Al–C 3.01 Å", "log10_prefactor": 11.7}, {"step": "Al(CH3)* → Al* + CH3*", "times": "1.089", "rev-vdW-DF2": [1.26, 1.47, -3.4, -0.7, 1.2], "r²SCAN+rVV10": [1.33, 1.69, -5.6, -2.5, -0.4], "optB88-vdW": [1.33, 1.47, -3.3, -0.6, 1.3], "RPBE": [1.63, 1.81, -6.9, -3.6, -1.3], "bonds_at_the_saddle": "Al–C 3.02 Å", "log10_prefactor": 12.3}, {"step": "CH3* → CH2* + H*", "times": "2.179", "rev-vdW-DF2": [0.4, 0.87, 5.1, 6.5, 7.5], "r²SCAN+rVV10": [0.36, 0.89, 5.0, 6.4, 7.5], "optB88-vdW": [0.43, 0.92, 4.6, 6.1, 7.2], "RPBE": [0.53, 0.96, 4.2, 5.8, 6.9], "bonds_at_the_saddle": "C–H 1.88 Å", "log10_prefactor": 14.2}, {"step": "CH2* → CH* + H*", "times": "2.179", "rev-vdW-DF2": [-0.35, 0.29, 10.6, 11.1, 11.4], "r²SCAN+rVV10": [-0.42, 0.27, 10.8, 11.2, 11.5], "optB88-vdW": [-0.31, 0.34, 10.1, 10.6, 11.0], "RPBE": [-0.32, 0.3, 10.5, 11.0, 11.3], "bonds_at_the_saddle": "C–H 1.61 Å", "log10_prefactor": 13.6}, {"step": "CH* → C* + H*", "times": "4/7", "values": "as above"}, {"step": "cyclo[CCCHCHCH]* + H* → cyclo[CCHCHCHCH]*", "rev-vdW-DF2": [-0.14, 0.56, 6.8, 7.9, 8.7], "r²SCAN+rVV10": [0.0, 0.71, 5.3, 6.6, 7.6], "optB88-vdW": [-0.15, 0.54, 7.1, 8.2, 8.9], "RPBE": [-0.01, 0.65, 6.0, 7.2, 8.1], "bonds_at_the_saddle": "C–H 1.69 Å", "log10_prefactor": 12.9}, {"step": "CH* + C* → CHC*", "times": "4/7", "rev-vdW-DF2": [-0.31, 1.16, 0.8, 2.9, 4.4], "r²SCAN+rVV10": [-0.29, 1.27, -0.4, 2.0, 3.7], "optB88-vdW": [-0.31, 1.13, 1.1, 3.2, 4.7], "RPBE": [-0.33, 1.18, 0.6, 2.8, 4.3], "bonds_at_the_saddle": "C–C 2.28 Å", "log10_prefactor": 13.1}, {"step": "2 CHC* → CCHCHC*", "times": "2/7", "values": "as above"}, {"step": "CCHCHC* + H* → CHCHCHC*", "times": "1.036", "rev-vdW-DF2": [-0.29, 0.47, 7.9, 8.9, 9.5], "r²SCAN+rVV10": [-0.2, 0.56, 7.0, 8.1, 8.9], "optB88-vdW": [-0.4, 0.46, 8.1, 9.0, 9.6], "RPBE": [-0.31, 0.49, 7.8, 8.7, 9.4], "bonds_at_the_saddle": "C–H 1.84 Å", "log10_prefactor": 13.0}, {"step": "CHCHCHC* + CH* → CHCHCHCHC*", "times": "1.036", "rev-vdW-DF2": [-0.46, 1.04, 1.7, 3.6, 5.0], "r²SCAN+rVV10": [-0.46, 1.06, 1.4, 3.4, 4.8], "optB88-vdW": [-0.44, 1.12, 0.8, 2.9, 4.4], "RPBE": [-0.6, 1.07, 1.3, 3.3, 4.7], "bonds_at_the_saddle": "C–C 1.98 Å", "log10_prefactor": 12.7}, {"step": "CHCHCHCHC* → cyclo[CCHCHCHCH]*", "times": "1.036", "rev-vdW-DF2": [-0.27, 0.89, 3.1, 4.8, 6.0], "r²SCAN+rVV10": [-0.12, 1.04, 1.6, 3.5, 4.9], "optB88-vdW": [-0.27, 0.92, 2.9, 4.6, 5.8], "RPBE": [-0.19, 1.03, 1.7, 3.6, 5.0], "bonds_at_the_saddle": "C–C 2.08 Å", "log10_prefactor": 12.6}, {"step": "cyclo[CCHCHCHCH]* + H* → (Cp)*", "times": "2.036", "rev-vdW-DF2": [-0.32, 0.75, 6.2, 7.6, 8.6], "r²SCAN+rVV10": [-0.31, 0.82, 5.4, 7.0, 8.1], "optB88-vdW": [-0.28, 0.72, 6.5, 7.9, 8.8], "RPBE": [-0.35, 0.54, 8.4, 9.4, 10.1], "bonds_at_the_saddle": "C–H 1.81 Å", "log10_prefactor": 14.2}, {"step": "Al* + (Cp)* → Al(Cp)*", "times": "0.08929", "rev-vdW-DF2": [-1.19, 0.46, 8.4, 9.2, 9.8], "r²SCAN+rVV10": [-1.3, 0.59, 7.0, 8.1, 8.9], "optB88-vdW": [-1.3, 0.38, 9.2, 9.9, 10.4], "RPBE": [-1.91, 0.34, 9.7, 10.3, 10.8], "bonds_at_the_saddle": "Al–C 3.32 Å", "log10_prefactor": 13.3}, {"step": "Al(Cp)* → AlCp(g)", "times": "0.08929", "rev-vdW-DF2": [2.35, 2.35, -7.9, -3.7, -0.9], "r²SCAN+rVV10": [2.86, 2.86, -13.4, -8.3, -4.7], "optB88-vdW": [2.29, 2.29, -7.3, -3.2, -0.4], "RPBE": [1.71, 1.71, -1.1, 1.9, 3.9], "log10_prefactor": 16.9}, {"step": "(Cp)* + H* → CpH*", "times": "1.946", "rev-vdW-DF2": [0.25, 0.92, 4.5, 6.3, 7.5], "r²SCAN+rVV10": [0.38, 1.23, 1.2, 3.5, 5.1], "optB88-vdW": [0.22, 0.76, 6.3, 7.7, 8.7], "RPBE": [0.1, 0.58, 8.2, 9.3, 10.1], "bonds_at_the_saddle": "C–H 1.57 Å", "log10_prefactor": 14.4}, {"step": "CpH* → CpH(g)", "times": "1.946", "rev-vdW-DF2": [0.67, 0.67, 11.1, 12.3, 13.0], "r²SCAN+rVV10": [0.94, 0.94, 8.3, 9.9, 11.1], "optB88-vdW": [0.52, 0.52, 12.7, 13.1, 13.1], "RPBE": [-0.51, 0.0, 13.0, 13.1, 13.1], "log10_prefactor": 18.2}]}]}, "competing_reactions": {"fastest_steps_of_each_reactant_and_ligand": {"Ni(CH2CHCH2)(Cp)*": [{"step": "Ni(CH2CHCH2)(Cp)* → Ni(CH2CHCH2)Cp(g)", "rev-vdW-DF2": [0.6, 0.6, 10.8, 11.7, 12.4], "r²SCAN+rVV10": [0.67, 0.67, 10.1, 11.2, 11.9], "optB88-vdW": [0.69, 0.69, 9.9, 10.9, 11.7], "RPBE": [-0.18, 0.0, 13.0, 13.1, 13.1], "log10_prefactor": 17.1}, {"step": "Ni(CH2CHCH2)(Cp)* → Ni(cyclo[CCHCHCHCH])(CH2CHCH2)* + H*", "values": "as above"}, {"step": "Ni(CH2CHCH2)(Cp)* → Ni(CH2CHCH)(Cp)* + H*", "rev-vdW-DF2": [-0.91, 0.97, 3.6, 5.1, 6.1], "r²SCAN+rVV10": [-1.22, 0.89, 4.4, 5.7, 6.7], "optB88-vdW": [-0.7, 1.06, 2.6, 4.2, 5.4], "RPBE": [-0.02, 1.39, -0.9, 1.3, 2.9], "bonds_at_the_saddle": "C–H 1.67 Å", "log10_prefactor": 13.6}], "AlH(CH3)2*": [{"step": "AlH(CH3)2* → Al(CH3)2* + H*", "values": "as above"}, {"step": "AlH(CH3)2* → AlH(CH3)* + CH3*", "rev-vdW-DF2": [0.28, 0.39, 8.0, 8.7, 9.2], "r²SCAN+rVV10": [0.11, 0.31, 8.8, 9.3, 9.7], "optB88-vdW": [0.39, 0.43, 7.5, 8.3, 8.8], "RPBE": [0.39, 0.53, 6.5, 7.4, 8.1], "bonds_at_the_saddle": "Al–C 2.99 Å", "log10_prefactor": 12.1}, {"step": "AlH(CH3)2* → AlH(CH3)2(g)", "rev-vdW-DF2": [1.78, 1.78, -1.3, 1.8, 4.0], "r²SCAN+rVV10": [2.09, 2.09, -4.5, -0.8, 1.7], "optB88-vdW": [1.72, 1.72, -0.7, 2.3, 4.5], "RPBE": [1.06, 1.06, 6.4, 8.2, 9.4], "log10_prefactor": 17.5}], "CH2CHCH2*": [{"step": "CH2CHCH2* → CH2CHCH* + H*", "rev-vdW-DF2": [0.18, 0.87, 4.7, 6.0, 7.0], "r²SCAN+rVV10": [0.0, 0.78, 5.6, 6.8, 7.7], "optB88-vdW": [0.27, 0.97, 3.6, 5.2, 6.2], "RPBE": [0.43, 1.09, 2.3, 4.1, 5.3], "bonds_at_the_saddle": "C–H 1.79 Å", "log10_prefactor": 13.7}], "(Cp)*": [{"step": "(Cp)* → cyclo[CCHCHCHCH]* + H*", "rev-vdW-DF2": [0.32, 1.06, 4.3, 6.1, 7.4], "r²SCAN+rVV10": [0.31, 1.13, 3.6, 5.5, 6.9], "optB88-vdW": [0.28, 1.0, 5.0, 6.7, 7.9], "RPBE": [0.35, 0.89, 6.2, 7.7, 8.7], "bonds_at_the_saddle": "C–H 1.81 Å", "log10_prefactor": 15.5}], "CH3*": [{"step": "CH3* → CH2* + H*", "values": "as above"}, {"step": "CH3* → CH3(g)", "rev-vdW-DF2": [1.69, 1.69, -0.5, 2.4, 4.4], "r²SCAN+rVV10": [1.69, 1.69, -0.6, 2.4, 4.4], "optB88-vdW": [1.59, 1.59, 0.5, 3.3, 5.2], "RPBE": [1.12, 1.12, 5.5, 7.4, 8.7], "log10_prefactor": 17.2}]}, "the_precursor_alone": {"about": "One dose and purge of the precursor on the clean face at 400 °C, in rev-vdW-DF2's simulation.", "gases_given_off_less_taken_up_per_nm2": {"H2(g)": 1.9, "Ni(CH2CHCH2)Cp(g)": -0.48}, "left_on_each_nm2": {"C2*": 1.0, "CCHCHCHC*": 0.28, "C*": 0.24}, "one_of_its_routes": "3/2 NiAl(s) + Ni(CH2CHCH2)Cp(g) → 1/2 Ni5Al3(s) + CCHCHCHC* + 7/2 H2(g) + 3/2 C2*", "steps": [{"step": "Ni(CH2CHCH2)Cp(g) → Ni(CH2CHCH2)(Cp)*", "values": "as above"}, {"step": "Ni(CH2CHCH2)(Cp)* → Ni(cyclo[CCHCHCHCH])(CH2CHCH2)* + H*", "values": "as above"}, {"step": "Ni(cyclo[CCHCHCHCH])(CH2CHCH2)* → Ni(CH2CHCH2)* + cyclo[CCHCHCHCH]*", "values": "as above"}, {"step": "cyclo[CCHCHCHCH]* → cyclo[CCCHCHCH]* + H*", "values": "as above"}, {"step": "cyclo[CCCHCHCH]* → CCHCHCHC*", "values": "as above"}, {"step": "Ni(CH2CHCH2)* → Ni(CH2CHCH)* + H*", "values": "as above"}, {"step": "Ni(CH2CHCH)* → Ni* + CH2CHCH*", "values": "as above"}, {"step": "CH2CHCH* → CHCHCH* + H*", "values": "as above"}, {"step": "CHCHCH* → C2H2* + CH*", "values": "as above"}, {"step": "C2H2* → CHC* + H*", "values": "as above"}, {"step": "CHC* → C2* + H*", "rev-vdW-DF2": [0.31, 1.29, 0.7, 2.9, 4.4], "r²SCAN+rVV10": [0.23, 1.29, 0.6, 2.8, 4.4], "optB88-vdW": [0.3, 1.3, 0.5, 2.7, 4.3], "RPBE": [0.36, 1.33, 0.2, 2.5, 4.1], "bonds_at_the_saddle": "C–H 1.44 Å", "log10_prefactor": 14.2}, {"step": "CH* → C* + H*", "values": "as above"}, {"step": "2 C* → C2*", "times": "1/2", "values": "as above"}, {"step": "2 H* → H2*", "times": "7/2", "values": "as above"}, {"step": "H2* → H2(g)", "times": "7/2", "values": "as above"}, {"step": "Ni* → Ni(s)", "values": "as above"}, {"step": "5/2 NiAl(s) → 1/2 Ni5Al3(s) + Al*", "times": "3/5", "reaction_energy_eV": {"rev-vdW-DF2": 1.19, "r²SCAN+rVV10": 1.42, "optB88-vdW": 1.12, "RPBE": 1.33}}, {"step": "2/3 Ni(s) + Al* → 1/3 Ni2Al3(s)", "times": "3/2", "reaction_energy_eV": {"rev-vdW-DF2": -1.22, "r²SCAN+rVV10": -1.33, "optB88-vdW": -1.2, "RPBE": -1.33}}, {"step": "5/9 Ni2Al3(s) → 2/9 Ni5Al3(s) + Al*", "times": "9/10", "reaction_energy_eV": {"rev-vdW-DF2": 0.91, "r²SCAN+rVV10": 1.05, "optB88-vdW": 0.9, "RPBE": 1.02}}]}, "by_thermodynamics": {"about": "Each reactant's most favourable overall reaction by itself or with the film, whatever its rate, among the calculated solids and this network's gases, by rev-vdW-DF2's free energy at 300 °C.", "Ni(CH2CHCH2)Cp": {"reaction": "3/2 NiAl(s) + Ni(CH2CHCH2)Cp(g) → 1/2 Ni5Al3(s) + 11/2 C(s) + 5/2 CH4(g)", "electronic energy, and free energy at 200, 300 and 400 °C with each gas at 1 bar, in eV": {"rev-vdW-DF2": [-4.69, -5.39, -5.53, -5.65], "r²SCAN+rVV10": [-4.73, -5.43, -5.56, -5.68], "optB88-vdW": [-4.82, -5.52, -5.65, -5.78], "RPBE": [-3.86, -4.56, -4.69, -4.82]}, "agreement": "The functionals agree on the sign at 300 °C, where they differ by up to 0.96 eV, or 18% of its mean size."}, "AlH(CH3)2": {"reaction": "2 NiAl(s) + AlH(CH3)2(g) → Ni2Al3(s) + 1/4 C(s) + 7/4 CH4(g)", "electronic energy, and free energy at 200, 300 and 400 °C with each gas at 1 bar, in eV": {"rev-vdW-DF2": [-2.04, -1.97, -1.98, -1.99], "r²SCAN+rVV10": [-2.14, -2.07, -2.08, -2.09], "optB88-vdW": [-1.98, -1.91, -1.92, -1.93], "RPBE": [-1.93, -1.87, -1.88, -1.88]}, "agreement": "The functionals agree on the sign at 300 °C, where they differ by up to 0.20 eV, or 10% of its mean size."}}, "decomposition_in_the_gas": {"method": "Single points in Gaussian bases in our DFT code, on PBE0-D3(BJ) structures, for the single steps that a search with the learned potential OrbMol-v2 found likeliest. Saddles have transition-state theory's rates, and bonds that break without one a ceiling, from rejoining at every collision. The rates are for 10 Pa of the vapour in 100 Pa of N2, and are forward ones alone, so less is lost where the products rejoin. Surfaces, chains and routes of several steps aren't counted, and can be far faster. Against 5 measured rates of silanes' and aluminium alkyls' eliminations at high pressure, the rates were off by a mean factor of 18.1 in ωB97M-V, 19.8 in PBE0-D3(BJ) and 86.0 in r²SCAN-D4. As free-energy barriers, in ωB97M-V, 8 differences between them of over 0.2 eV (0.68 on average) were 29% off, and 100% had the right sign. So ωB97M-V missed our pass mark (tenfold, with differences under 50% off and 85% right in sign). No transition metal's rate was checked, nor the slowing at low pressure. These rates aren't in the simulation.", "Ni(CH2CHCH2)Cp": {"fastest_at_400_°C": "Ni(CH2CHCH2)Cp → NiHCp + CH2CCH2", "doubts": ["Some of these results are doubtful; see the notes after them."], "log10 of a ceiling on the calculated channels' forward rate per second at 200, 300 and 400 °C": {"ωB97M-V": [-7.3, -2.6, 0.7], "PBE0-D3(BJ)": [-8.6, -3.6, -0.2], "r²SCAN-D4": [-12.4, -6.8, -2.9], "ωB97M(2)": [-23.1, -15.6, -10.4], "CCSD(T)": [-15.0, -8.9, -4.7]}, "notes_on_the_results": {"doubts": ["The fastest channel, Ni(CH2CHCH2)Cp → NiHCp + CH2CCH2, needs a change of spin, so its real rate may be lower by many powers of ten.", "ωB97M-V's energy of Ni(CH2CHCH2)Cp → NiHCp + CH2CCH2 is 70 kJ/mol below CCSD(T)'s 337 (both electronic), so the main value is unsure.", "The energy of Ni(CH2CHCH2)Cp → NiHCp + CH2CCH2 by ωB97M(2) lies 97 kJ/mol outside the other functionals' 267 to 313 (all electronic). Either side may be wrong."]}}, "AlH(CH3)2": {"fastest_at_400_°C": "AlH(CH3)2 → AlH(CH3) + CH3", "log10 of a ceiling on the calculated channels' forward rate per second at 200, 300 and 400 °C": {"ωB97M-V": [-20.9, -14.0, -9.5], "PBE0-D3(BJ)": [-19.9, -12.5, -7.8], "r²SCAN-D4": [-18.8, -11.5, -6.9], "ωB97M(2)": [-21.1, -13.9, -9.3], "CCSD(T)": [-20.2, -13.2, -8.7]}, "notes_on_the_results": {"doubts": ["The splitting of Al2H2(CH3)4 or Al3H3(CH3)6 isn't counted as decomposition. In ωB97M-V, under 0.1% of the formula units in 10 Pa are single AlH(CH3)2 at 100 °C, and 99.9% at 400 °C. The total lacks their reactions with each other, and the oligomers' own channels."]}}}}, "simulated_growth": {"about": "Simulated every 25 °C. Growth is the metal's atoms a nm² in the last cycle, and counts from 0.15. It's unlimited, as in chemical vapour deposition, if it's over 30 or if a dose of the precursor by itself still deposits over a quarter as much after 200 to 1,900 s of it, on the shared steps, which lack any traps or routes that this cycle's add. That deposit may then still be changing, by tenfold or more. What one reactant deposits otherwise is named at about that share, and etching is a net loss of the metal. Such rates assume an endless supply of gas. Self-limited growth needn't be saturated, since the cycle may clear the residues that stop a reactant by itself. A window is where growth is self-limited, the metal's share of the deposit is within 9 at.% of the film's, the precursor doesn't go on depositing with its residues, and no foreign solid is named. One is named only if it's favoured at the end of every dose (in unlimited growth, of the precursor's), among the elements and the incomplete set of compounds, nearly all binary, that were calculated. The face also has to hold over one atom a nm² of each of its foreign elements, even if only in whole ligands, so a solid may be favoured within a window too. Of several, the one that gains most for each of its atoms is named, though another may be more stable. All four functionals put every checked deposition from a halide, a carbonyl or RuO4 too far uphill, by about half of its enthalpy's mean size, so a lack of growth, or etching, may be false even where they agree.", "doubt": "The precursor's carbon has no sink in the model's main runs, so any that stays shuts the face, and limits the growth by assumption. A lack of deposition by the precursor alone, or a window's upper end, is therefore no sign that it's stable. In the other limit, if its carbon can also become graphite with no barrier, which may be too easy, the precursor alone first goes on depositing at 400 °C in rev-vdW-DF2. Only bare C atoms and chains become graphite, so any other fragments can jam the face, and delay that by over 100 K. Near or below the simulated amounts of Al(CH3)*, DFT's layers rebuild the face or react, so their saturation is unsure, and a real face may go on reacting.", "rev-vdW-DF2": {"outcomes": {"50 to 200 °C": "no growth of NiAl, with solid C favoured", "225 °C": "no growth of NiAl, with solid C favoured; the co-reactant by itself, from the clean face, goes on depositing its own metal", "250 to 650 °C": "the cycles deposit an excess of the co-reactant's metal, with solid C favoured; the co-reactant by itself, from the clean face, goes on depositing its own metal"}, "°C": [100, 150, 200, 250, 300, 350, 400], "Ni in a cycle": [0, 0, 0, 0, 0, 0, 0], "Al in a cycle": [0, 0, 0, 1.1, 15, 140, 890], "Ni from the precursor alone, with no sink for its carbon": [0.0095, 0, 0, 0, 0, 0, 0], "Ni from the precursor alone, if its residues can form solids, and its carbon graphite, with no barrier": [0.0098, 0.0072, 0, 0, 0, 0.043, 0.43], "atoms from AlH(CH3)2 alone, in one dose after a long exposure of the clean face": [0, 0, 0.05, 1.0, 15, 140, 890], "still_changing_in_the_last_cycle": "175 to 200 °C", "C left in broken ligands by its first dose": [0.6, 1.1, 1.9, 2.5, 2.9, 3.4, 3.9], "at_225_°C_where_the_cycles_give_no_growth": {"left_on_each_nm2": {"Al*": 13, "Al(CH3)*": 8.5, "CCHCHCHC*": 2.6, "CCHCHC*": 1.1}, "most_limiting_step": "None was confirmed. Making Ni(Cp)* → Ni* + (Cp)* ten times faster both ways raises the growth a few cycles later from 1.6e-05 to 0.00013, the most of 9 tried that pile up no residue, but that gain fades. Over the last 20 of 200 more cycles the mean growth is 2.4e-05 with that haste, and 1.3e-05 without. No other step was followed so long."}}, "r²SCAN+rVV10": {"outcomes": {"50 to 275 °C": "no growth of NiAl, with solid C favoured", "300 °C": "no growth of NiAl, with solid C favoured; the co-reactant by itself, from the clean face, goes on depositing its own metal", "325 to 650 °C": "the cycles deposit an excess of the co-reactant's metal, with solid C favoured; the co-reactant by itself, from the clean face, goes on depositing its own metal"}, "°C": [100, 150, 200, 250, 300, 350, 400], "Ni in a cycle": [0, 0, 0, 0, 0, 0, 0], "Al in a cycle": [0, 0, 0, 0.0059, 0.27, 3.7, 36], "Ni from the precursor alone, with no sink for its carbon": [0.007, 0, 0, 0, 0, 0, 0], "Ni from the precursor alone, if its residues can form solids, and its carbon graphite, with no barrier": [0.007, 0, 0, 0, 0, 0.084, 0.72], "atoms from AlH(CH3)2 alone, in one dose after a long exposure of the clean face": [0, 0, 0, 0, 0.27, 3.7, 36], "still_changing_in_the_last_cycle": "275 °C", "C left in broken ligands by its first dose": [5.6, 7.0, 6.4, 6.1, 6.3, 6.9, 8.0], "at_300_°C_where_the_cycles_give_no_growth": {"left_on_each_nm2": {"Al*": 13, "Al(CH3)*": 8.5, "CCHCHCC*": 3.1, "CCHCHCHC*": 1.1}, "most_limiting_step": "None was confirmed. Making Ni(Cp)* → Ni* + (Cp)* ten times faster both ways raises the growth a few cycles later from 3.7e-05 to 5.9e-05, the most of 7 tried that pile up no residue, but that gain fades. Over the last 20 of 200 more cycles the mean growth is 2.5e-09 with that haste, and 1.9e-07 without. No other step was followed so long."}}, "optB88-vdW": {"outcomes": {"50 to 200 °C": "no growth of NiAl, with solid C favoured", "225 °C": "no growth of NiAl, with solid C favoured; the co-reactant by itself, from the clean face, goes on depositing its own metal", "250 to 650 °C": "the cycles deposit an excess of the co-reactant's metal, with solid C favoured; the co-reactant by itself, from the clean face, goes on depositing its own metal"}, "°C": [100, 150, 200, 250, 300, 350, 400], "Ni in a cycle": [0, 0.0056, 0, 0, 0, 0, 0], "Al in a cycle": [0, 0, 0, 1.1, 8.7, 82, 500], "Ni from the precursor alone, with no sink for its carbon": [0, 0.014, 0, 0, 0, 0, 0], "Ni from the precursor alone, if its residues can form solids, and its carbon graphite, with no barrier": [0, 0.015, 0.011, 0.0059, 0, 0.007, 0.068], "atoms from AlH(CH3)2 alone, in one dose after a long exposure of the clean face": [0, 0, 0.051, 1.1, 8.7, 81, 500], "still_changing_in_the_last_cycle": "275 °C", "C left in broken ligands by its first dose": [0.43, 0.66, 1.2, 2.0, 2.6, 3.1, 3.4], "at_225_°C_where_the_cycles_give_no_growth": {"left_on_each_nm2": {"Al*": 13, "Al(CH3)*": 8.5, "CCHCHCHC*": 2.8, "CCHCHC*": 0.94}, "most_limiting_step": "The face is still slowly filling with C, of which the doses remove less than they bring."}}, "RPBE": {"outcomes": {"50 to 325 °C": "no growth of NiAl, with solid C favoured", "350 °C": "no growth of NiAl, with solid C favoured; the co-reactant by itself, from the clean face, goes on depositing its own metal", "375 to 650 °C": "the cycles deposit an excess of the co-reactant's metal, with solid C favoured; the co-reactant by itself, from the clean face, goes on depositing its own metal"}, "°C": [100, 150, 200, 250, 300, 350, 400], "Ni in a cycle": [0, 0, 0, 0, 0, 0, 0], "Al in a cycle": [0, 0, 0, 0, 0.022, 0.57, 5.0], "Ni from the precursor alone, with no sink for its carbon": [0, 0, 0, 0, 0, 0, 0], "Ni from the precursor alone, if its residues can form solids, and its carbon graphite, with no barrier": [0, 0, 0, 0, 0, 0, 0], "atoms from AlH(CH3)2 alone, in one dose after a long exposure of the clean face": [0, 0, 0, 0, 0.015, 0.4, 4.4], "C left in broken ligands by its first dose": [0, 0, 0, 0, 0, 0, 0], "at_350_°C_where_the_cycles_give_no_growth": {"left_on_each_nm2": {"Al*": 13, "Al(CH3)*": 6.3, "C2*": 0.86, "C*": 0.098}}}, "rev-vdW-DF2, if every adsorbate crowds every other": {"50 to 75 °C": "no growth of NiAl", "100 to 275 °C": "no growth of NiAl, with solid C favoured", "300 °C": "no growth of NiAl, with solid C favoured; the co-reactant by itself, from the clean face, goes on depositing its own metal", "325 to 375 °C": "the cycles deposit an excess of the co-reactant's metal, with solid C favoured; the co-reactant by itself, from the clean face, goes on depositing its own metal", "400 to 650 °C": "the cycles deposit an excess of the co-reactant's metal; the co-reactant by itself, from the clean face, goes on depositing its own metal"}}, "one_simulated_cycle": {"about": "Cycle 16 of rev-vdW-DF2's simulation at 400 °C, on each nm². Only the largest amounts are given.", "doses": [{"dose": "Ni(CH2CHCH2)Cp", "gases_given_off_less_taken_up": {"CH3(g)": 0.39, "H2(g)": 0.073, "AlH(CH3)2(g)": 0.0094}, "left_after_its_purge": {"Al*": 13, "Al(CH3)*": 6.4, "CCHCHC*": 2.3, "CCHCHCC*": 2.1, "CCHCHCHC*": 0.26}, "change_in_solids": {"Al(s)": 0.4}}, {"dose": "AlH(CH3)2", "gases_given_off_less_taken_up": {"CH3(g)": 1700, "AlH(CH3)2(g)": -900, "H2(g)": 540, "C2H2(g)": 37, "Al(CH3)3(g)": 3.3, "CpH(g)": 2.7, "CH4(g)": 2.3}, "left_after_its_purge": {"Al*": 13, "Al(CH3)*": 6.8, "CCHCHC*": 2.3, "CCHCHCC*": 1.9, "CCHCHCHC*": 0.38, "cyclo[CCCHCHCH]*": 0.053}, "change_in_solids": {"Al(s)": 890}}]}, "simulated_window_up_to_400_°C": {"rev-vdW-DF2": "none", "r²SCAN+rVV10": "none", "optB88-vdW": "none", "RPBE": "none", "agreement": "No functional has one.", "rev-vdW-DF2, if every adsorbate crowds every other": "none"}}